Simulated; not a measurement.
{"formula": "Ag8SnSe6", "space_group": "Pmn2_1", "property": "relaxed structure and ground state", "method": {"name": "HSE06", "program": "VASP 6.6.1", "in_general": "The crystal is relaxed with density functional theory in VASP, a plane-wave PAW code, using HSE06, a hybrid functional with a quarter of exact exchange at short range, with spin. DFT starts from a learned potential's guess (PET-MAD or PET-OMat) where that lies near the starting structure, and from the starting structure too where the guess goes far. A few collinear magnetic orders are tried wherever a moment survives, and the relaxation keeps the starting symmetry unless such an order lowers it. All this is at 0 K, for perfectly ordered crystals, without zero-point energy, spin–orbit coupling, a Hubbard U or long-range dispersion forces. VASP gives the energies, forces and stresses, and our own optimiser moves the atoms and the cell, with the stress corrected for the finite cutoff."}, "structure": {"cell": {"a": 8.035, "b": 7.913, "c": 11.144}, "sites": [["Ag", "2a", 0, 0.109, 0], ["Ag", "2a", 0, 0.2214, 0.4369], ["Ag", "4b", 0.202, 0.6654, 0.1151], ["Ag", "4b", 0.2067, 0.6056, 0.8181], ["Ag", "4b", 0.202, 0.0295, 0.2281], ["Sn", "2a", 0, 0.7447, 0.476], ["Se", "2a", 0, 0.2944, 0.2069], ["Se", "2a", 0, 0.492, 0.6144], ["Se", "2a", 0, 0.78, 0.9566], ["Se", "2a", 0, 0.9998, 0.6101], ["Se", "4b", 0.2388, 0.2572, 0.8526]], "relaxed_in": "HSE06", "starting_structure": "a measured one from the Crystallography Open Database", "before_relaxation": {"space_group": "Pmn2_1", "cell": {"a": 7.917, "b": 7.822, "c": 11.045}, "sites": [["Ag", "2a", 0, 0.1106, 0], ["Ag", "2a", 0, 0.2229, 0.4368], ["Ag", "4b", 0.1839, 0.6562, 0.1106], ["Ag", "4b", 0.2044, 0.6023, 0.8099], ["Ag", "4b", 0.2058, 0.0287, 0.2284], ["Sn", "2a", 0, 0.7501, 0.4726], ["Se", "2a", 0, 0.303, 0.1999], ["Se", "2a", 0, 0.497, 0.6628], ["Se", "2a", 0, 0.784, 0.9569], ["Se", "2a", 0, 0.992, 0.6109], ["Se", "4b", 0.2387, 0.2485, 0.8506]]}}, "values": {"volume_Å3_per_atom": 23.61, "density_g_per_cm3": 6.82, "formation_energy_eV_per_atom": -0.253, "magnetic_order": "none"}, "measured": ["The calculation began from the structure of COD 1509989 (Gulay et al., Journal of Alloys and Compounds, 2002, doi:10.1016/S0925-8388(01)01970-3)."], "notes_on_the_results": {"notes": ["Relaxed Ag₈SnSe₆: space group Pmn2_1, 30 atoms in the primitive cell, 23.61 Å³ per atom, 6.82 g/cm³", "Neighbours: Ag1 has 4 Se (1 at 2.65, 1 at 2.73 and 2 at 2.78 Å) and 2 Ag at 3.08 Å [AgSe₄, with angles of 87, 106, 108 and 133°]. Ag2 has 3 Se (1 at 2.61, 1 at 2.63 and 1 at 2.91 Å) and 6 Ag (2 at 3.03, 2 at 3.22 and 2 at 3.24 Å). Ag3 has 5 Se (3 at 2.56 to 2.76 and 2 at 3.51 to 3.57 Å) and 5 Ag at 3.15 to 3.34 Å. Ag4 has 4 Se at 2.65 to 2.95 Å and 5 Ag at 3.03 to 3.34 Å. Ag5 has 3 Se (1 at 2.66, 1 at 2.70 and 1 at 2.74 Å) and 5 Ag at 3.08 to 3.25 Å. Sn has 4 Se (3 at 2.51 and 1 at 2.52 Å) [SnSe₄ tetrahedron, angles 106 to 114°]. Se1 has 8 Ag (6 at 2.63 to 2.78 and 2 at 3.51 Å). Se2 has 1 Sn at 2.52 Å and 5 Ag (2 at 2.70, 1 at 2.91 and 2 at 2.95 Å). Se3 has 5 Ag (2 at 2.56 and 3 at 2.65 Å). Se4 has 1 Sn at 2.51 Å and 3 Ag (1 at 2.61 and 2 at 2.74 Å). Se5 has 1 Sn at 2.51 Å and 4 Ag at 2.70 to 2.80 Å. The shortest Ag–Sn distance is 3.80 Å.", "DFT ends in this structure both from the starting structure and from a learned potential's guess. Those two relaxations were in r²SCAN, from whose result HSE06 went on.", "Formation energy: −0.253 eV per atom, from fcc Ag (space group Fm-3m), grey Sn (space group Fd-3m) and trigonal Se (space group P3_121).", "Magnetism: no moments. No lower state with moments came from a search in r²SCAN, or from a start with high spins in HSE06.", "r²SCAN had relaxed the crystal to 23.27 Å³ per atom. On HSE06's coarser k-mesh, r²SCAN has false forces of up to 0.09 eV/Å and a false stress of up to 0.10 GPa, which couldn't be corrected for. So the structure is less sure than usual.", "Band gap (HSE06): no result, since the search for the band edges couldn't be completed."]}, "run_times": {"this_calculation": ["The learned potential PET-MAD, first guess at the structure, which DFT may not use (30 atoms): 13 s on 4 vCPUs (AMD EPYC).", "The learned potential PET-OMat, finite-difference Hessian to precondition DFT's relaxation, 4 runs (30 atoms): 13 to 15 s each on 4 vCPUs, summing to 55 s.", "Our DFT code, r²SCAN relaxation (30 atoms, 32 k-points, 7 steps): 1.7 min on 16 vCPUs (Intel Xeon).", "Our DFT code, r²SCAN relaxation (30 atoms, 2 k-points, 6 steps): 22 s on 4 vCPUs (AMD EPYC)."]}}